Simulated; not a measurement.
{"formula": "TlAgPbF6", "space_group": "P4_2nm", "property": "effective masses", "method": {"name": "r²SCAN without spin–orbit coupling or phonons, as the bare bands' conductivity masses, averaged over each edge's carriers at 300 K", "program": "The DFT code and BoltzTraP2 26.3.1"}, "notes": ["A carrier's mass is the harmonic mean over directions.", "The distance to the next band is the least at one k-point, among the states within 0.1 eV of the edge.", "Spin–orbit coupling on its heavy atoms can change the masses markedly.", "Coordinates of k are in the reciprocal axes of the conventional cell.", "The remaining notes are on the crystal's structure and ground state.", "r²SCAN puts Cu's and Ag's filled d levels too high, so such a compound's gap is typically 1 to 2 eV too narrow, and can close."], "caution": "Some of these results are doubtful; see the notes after them.", "values": {"electron_mass_mₑ": 4.3, "electron_masses_by_direction_mₑ": {"in the ab plane": 3.4, "along c": 9.1}, "electron_density_of_states_mass_mₑ": 5.7, "effective_density_of_conduction_states_at_300_K_per_cm3": 3.5e+20, "conduction_bottom_at": "Γ", "distance_to_the_next_conduction_band_eV": 0.0, "hole_mass_mₑ": 6.4, "hole_masses_by_direction_mₑ": {"in the ab plane": 4.5, "along c": 41}, "hole_density_of_states_mass_mₑ": 18, "effective_density_of_valence_states_at_300_K_per_cm3": 1.9e+21, "valence_top_at": "near k = (0.25, 0.25, 0.5)", "distance_to_the_next_valence_band_eV": 0.0}, "structure": {"cell": {"a": 5.361, "c": 11.172}, "sites": [["Tl", "2a", 0, 0, 0], ["Ag", "2a", 0, 0, 0.3347], ["Pb", "2a", 0, 0, 0.6664], ["F", "4c", 0.1842, 0.1842, 0.1503], ["F", "4c", 0.1878, 0.1878, 0.8518], ["F", "4c", 0.2113, 0.2113, 0.505]], "relaxed_in": "r²SCAN", "starting_structure": "a calculated one from the Alexandria database"}, "ground_state": {"method": "r²SCAN", "program": "dft", "energy_above_hull_meV_per_atom": 57, "magnetic_order": "none"}, "notes_on_the_results": {"notes": ["With spin–orbit coupling the conduction bottom is at a point near k = (0.23, 0.21, 0.25), so the electrons' masses may differ from these."], "on_the_method": {"known_error": "We have no test on bands as narrow as its electrons' and holes', whose masses depend strongly on the functional, and whose real carriers often hop as small polarons."}}, "run_times": {"this_property": ["r²SCAN single point with band energies, 2 runs (18 atoms, 32 k-points): 17 s (bands at 1 k-point) and 31 s (bands at 30 k-points) on 4 vCPUs (Intel Xeon).", "r²SCAN single point with band energies, 4 runs (18 atoms, 32 k-points): from 39 s (bands at 253 k-points) to 1.7 min (bands at 320 k-points) on 16 vCPUs (Intel Xeon), summing to 4.8 min.", "BoltzTraP2, band interpolation and Boltzmann transport (18 atoms, 6 bands, 413 irreducible k-points): 4 s on 4 vCPUs (AMD EPYC).", "Together these used 80 vCPU-minutes."]}}